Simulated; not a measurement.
{"formula": "AmIBr", "space_group": "Pnma", "property": "effective masses", "method": {"name": "r²SCAN+rVV10 without spin–orbit coupling or phonons, as the bare bands' conductivity masses, averaged over each edge's carriers at 300 K", "program": "The DFT code and BoltzTraP2 26.3.1"}, "notes": ["A carrier's mass is the harmonic mean over directions.", "The distance to the next band is the least at one k-point, among the states within 0.1 eV of the edge.", "A density-of-states mass is that of one band with both spins which would hold as many carriers.", "Spin–orbit coupling splits a degenerate valence top, and can make the holes' density-of-states mass lighter.", "The moments are held in their order, which a real crystal may have lost at 300 K. Another order, even of nearly the same energy, can halve or double a heavy mass.", "Values are capped at 50 mₑ. A heavier mass is only rough, and the interpolation's noise can make it far too light.", "In reality an actinide's 5f bands are much changed by spin–orbit coupling and by correlation, which are left out, so the figures for any edge that is made of them are only a rough guide.", "Coordinates of k are in the reciprocal axes of the conventional cell.", "The remaining notes are on the crystal's structure and ground state.", "Nearly all the compounds of Am from which the hull is built are copies of like elements' compounds, so a missing competing phase is likelier than usual.", "In our tests against measurement, r²SCAN bound trivalent americium too weakly, by about 0.8 eV for each Am atom, and tetravalent by 0.4. So it can make americium divalent where it really isn't.", "r²SCAN puts the filled 5f levels of americium too high and the empty ones too low, so the real gap may be much wider than r²SCAN's, as it was by 1.5 to 2 eV in our tests of three dioxides.", "The ground state's two gaps alone don't show whether spin–orbit coupling has inverted the bands.", "With spin–orbit coupling a gap in r²SCAN+rVV10 is usually too narrow, unless the bands are inverted, so it needn't be nearer the real one than the gap without.", "r²SCAN+rVV10 can choose the wrong magnetic order, or give one to a crystal that really has none."], "caution": "Some of these results are doubtful; see the notes after them.", "values": {"electron_mass_mₑ": 0.49, "electron_masses_by_direction_mₑ": {"along b": 0.46, "along a": 0.48, "along c": 0.53}, "electron_density_of_states_mass_mₑ": 0.31, "effective_density_of_conduction_states_at_300_K_per_cm3": 4.2e+18, "conduction_bottom_at": "Γ", "distance_to_the_next_conduction_band_of_its_spin_eV": 0.56, "distance_to_the_conduction_bottom_of_the_other_spin_eV": 0.49, "hole_mass_mₑ": 30, "hole_masses_by_direction_mₑ": {"along b": 19, "along c": 38, "along a": "over 50"}, "hole_density_of_states_mass_mₑ": 14, "effective_density_of_valence_states_at_300_K_per_cm3": 1.3e+21, "valence_top_at": "zone-boundary point k = (0.5, 0, 0)", "distance_to_the_next_valence_band_of_its_spin_eV": 0.0, "distance_to_the_valence_top_of_the_other_spin_eV": 2.45}, "structure": {"cell": {"a": 8.286, "b": 4.713, "c": 9.659}, "sites": [["Am", "4c", 0.2283, 0.25, 0.1304], ["I", "4c", 0.4723, 0.25, 0.8332], ["Br", "4c", 0.3562, 0.25, 0.436]], "relaxed_in": "r²SCAN+rVV10", "starting_structure": "a guess, made by putting other elements into another crystal's structure, with its cell estimated from like compounds, by learned potentials and a fit to DFT's volumes"}, "ground_state": {"method": "r²SCAN+rVV10", "program": "dft", "energy_above_hull_meV_per_atom": 0, "magnetic_order": "ferromagnetic"}, "notes_on_the_results": {"notes": ["Spin–orbit coupling, which is left out, takes much of r²SCAN+rVV10's gap, so the real masses may be far from these, and even several times lighter.", "Holes, whose edge lies at the zone-boundary point k = (0.5, 0, 0): 18.6 mₑ along b, 38.1 along c and 53 along a, with a harmonic mean of 30.3. Their density-of-states mass, that of one band with both spins which would hold as many carriers as all their valleys do, is 14.1 mₑ. Two bands of one spin meet at the edge, to within 5 meV. The other spin's edge lies about 2.45 eV lower.", "The gap of these bands, 0.92 eV, is well under HSE06's, 2.07, so their edges may be other states than the real ones, or have other shapes.", "A check of the slopes at some points suggests that the interpolation makes the holes about 9% too heavy."], "on_the_method": {"known_error": "We have no test on magnets or on bands as narrow as its holes', whose masses depend strongly on the functional, and whose real carriers often hop as small polarons."}}, "run_times": {"this_property": ["r²SCAN+rVV10 single point with band energies, 7 runs (12 atoms, 112 k-points, spin-polarised): from 34 s (bands at 4 k-points) to 4.2 min (bands at 320 k-points) on 16 vCPUs, summing to 14 min.", "BoltzTraP2, band interpolation and Boltzmann transport (12 atoms, 31 bands, 206 irreducible k-points): 15 s on 4 vCPUs (Intel Xeon).", "Together these used 3.9 vCPU-hours."]}}